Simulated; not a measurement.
{"material": "amorphous SiO₂/largely crystalline HfO₂ with an oxide layer of 75% W and 25% Na", "family": "dipole layers between amorphous silica and largely crystalline hafnia", "design": {"dopant": "W", "codopant": "Na", "share": 25}, "added_cations_1e14_per_cm2": {"Na": 1.81, "W": 5.44}, "method": "Learned potentials made this structure. NEP89 quenched the two films, and PET-MAD relaxed them, and then, with every mass set to 25 u, melted the middle of the stack at 5000 K, held it at 3200 K for 4.5 ps, cooled it to 1400 K in 9 ps and then to 100 K, and relaxed it. r²SCAN at 500 eV (PAW, Γ point, dipole correction) then relaxed it for up to 12 steps, towards 0.12 eV/Å. Atoms tagged 0 stayed where the potentials put them, and those tagged 2 moved as one body. The undoped stacks' and crystalline oxides' values were calculated beforehand in the DFT code, with the same PAW files. A threshold shift is the vacuum step of a blank, which is the same stack with a layer of HfO₂, less this stack's.", "check_against_measurements": "This method missed its check: for six elements, differences between mean shifts were 0.32 V off, where 0.25 was allowed and predicting no change gives 0.44. That supports a large change's direction, and not its size. The other quantities are unchecked. No measured shift was compared for Na. No measured shift was compared for W.", "limits": "There is no silicon channel, gate metal or fixed charge, and the layer was put at the interface by hand. The potentials have no explicit long-range electrostatics. PET-MAD's energies favour large dipoles more than r²SCAN's do, so it probably exaggerates differences between layers. The slab's free faces can set its gap. The melt's height is fixed by an assumed volume for each oxide, which the added thickness mostly repeats.", "note": "This is one small glass. Its step scatters from glass to glass by 0.6 to 1.2 V, depending on the layer, so only the mean of many is a prediction. A state's shares are as the DFT code divides it among the atoms, and another division would give other shares.", "zero_of_the_shifts": "The blank only adds HfO₂ to HfO₂, which should shift nothing, yet its vacuum step lies 0.26 ± 0.05 V from that of the stack with no layer, for an unknown cause. So the zero of these shifts is unsure by about that much, and those from the blank were mostly more negative than the measured ones.", "threshold_shift_of_all_cells_V": {"mean": -0.614, "standard_error": 0.08, "cells": 126, "mean_from_the_stack_with_no_layer": -0.355}, "r2SCAN": {"vacuum_step_hafnia_less_silica_eV": -1.476, "slab_gap_eV": 2.735, "highest_filled_state_shares": {"Si": 0.0, "O": 0.97, "Hf": 0.0, "W": 0.02, "Na": 0.0}, "lowest_empty_state_shares": {"Si": 0.0, "O": 0.37, "Hf": 0.06, "W": 0.56, "Na": 0.0}, "threshold_shift_V": -0.437, "largest_force_left_eV_per_angstrom": 0.094, "dopants": {"Na": {"effective_coordination_number": 4.48, "oxygen_bond_angstrom": 2.446, "share_of_its_oxygens_on_Si": 0.4, "share_of_its_oxygens_on_Hf": 0.3}, "W": {"effective_coordination_number": 4.54, "oxygen_bond_angstrom": 1.836, "share_of_its_oxygens_on_Si": 0.14, "share_of_its_oxygens_on_Hf": 0.62}}, "Si_O_Si_bridges": 46, "oxygens_on_one_Si": 4, "O_O_bonds": 0}, "structure_from_the_learned_potentials": {"cell_angstrom": [10.5, 10.5, 30.0], "elements": "Si Si O O O O Si Si O Si Si Si O O Si O O O O O Si Si Si O Si Si O O Si Si O Si O O O O O Si Si O O O O O O O O O O O Si O Si O O O Si O O O Si O O O O O O O O Si Si O O O O O O O O Hf Hf O Hf Hf O O Hf O O Hf Hf O O O Hf O O O O O O O Hf O O Hf Hf Hf Hf O O Hf Hf O O O Hf Hf O O O O O O Hf O O Hf Hf O O O O Hf O O Hf O O O Hf O Hf O O O O W O O O O W O O O O W W O O Na O W O O O O O W Na", "tags": "010100010111011111010101011000001110111100011011101101011010000110011010122222112222222112211212121211111112222112212221112122121212211111221111111111111111111111111111111", "positions_angstrom": [[0.085, 1.847, 6.274], [0.992, 8.015, 9.291], [5.733, 1.923, 8.936], [2.02, 5.002, 9.869], [9.48, 2.924, 5.642], [9.494, 8.159, 6.214], [8.336, 3.964, 6.269], [0.788, 9.927, 11.821], [6.788, 7.422, 5.984], [3.262, 4.478, 10.748], [6.81, 2.237, 10.103], [1.995, 1.381, 12.486], [6.843, 3.628, 5.695], [0.903, 5.043, 14.324], [5.398, 8.89, 10.631], [9.718, 7.091, 13.476], [5.498, 8.11, 12.045], [9.872, 9.557, 12.502], [8.656, 5.58, 6.165], [7.543, 8.636, 13.468], [0.212, 9.227, 6.565], [0.434, 5.145, 10.184], [4.4, 2.756, 8.541], [4.6, 5.351, 10.81], [8.275, 7.118, 6.646], [7.718, 7.623, 9.819], [1.172, 8.799, 10.718], [4.267, 8.167, 5.202], [3.259, 9.254, 5.953], [3.869, 7.798, 8.321], [1.657, 8.867, 5.841], [5.261, 3.991, 5.956], [3.598, 1.619, 12.362], [6.856, 9.016, 9.909], [8.751, 0.591, 15.212], [4.216, 2.88, 5.331], [4.589, 7.906, 9.702], [4.997, 0.815, 12.097], [5.912, 8.826, 13.435], [3.684, 3.126, 9.938], [1.594, 2.156, 5.725], [10.28, 0.24, 6.078], [2.362, 7.375, 8.749], [1.811, 10.331, 13.106], [1.056, 0.936, 11.184], [8.092, 7.309, 8.266], [8.334, 1.815, 9.654], [2.752, 4.416, 12.287], [6.772, 3.824, 10.358], [3.715, 9.208, 7.523], [6.187, 5.169, 11.007], [8.726, 7.768, 11.094], [5.203, 6.975, 5.881], [4.947, 8.188, 14.598], [8.313, 3.641, 7.85], [5.456, 10.389, 13.36], [8.909, 8.248, 12.642], [0.012, 2.103, 7.875], [0.088, 6.648, 9.577], [4.516, 6.73, 7.321], [3.172, 1.799, 6.002], [5.078, 5.465, 5.256], [3.427, 1.845, 7.613], [0.268, 4.946, 11.804], [10.069, 3.929, 9.595], [3.462, 0.288, 5.445], [4.916, 3.97, 7.568], [4.619, 10.273, 10.874], [6.298, 1.553, 11.472], [9.313, 2.744, 8.743], [1.251, 4.275, 12.92], [0.502, 9.185, 8.183], [0.276, 4.251, 18.958], [4.435, 4.339, 22.985], [1.958, 2.583, 24.743], [4.767, 6.088, 24.796], [10.017, 2.581, 24.797], [1.958, 6.086, 24.743], [9.437, 7.749, 15.939], [4.324, 6.214, 18.96], [3.324, 9.585, 23.27], [7.207, 9.587, 24.741], [5.912, 7.834, 24.371], [0.661, 4.331, 24.372], [4.435, 0.836, 22.986], [1.907, 7.836, 22.784], [0.66, 7.832, 24.371], [0.701, 6.192, 20.457], [2.757, 1.42, 18.92], [0.663, 0.832, 24.372], [8.575, 9.584, 23.269], [0.441, 9.631, 21.006], [5.806, 5.802, 20.337], [9.687, 0.833, 22.985], [4.294, 2.574, 19.273], [7.157, 7.832, 22.784], [6.6, 5.152, 12.587], [1.958, 9.584, 24.743], [5.949, 9.357, 20.579], [7.209, 6.087, 24.744], [3.24, 4.422, 19.091], [8.421, 9.475, 21.142], [7.076, 4.261, 20.773], [7.602, 4.124, 15.432], [3.128, 2.624, 21.139], [10.194, 6.204, 18.634], [7.848, 7.997, 17.211], [3.324, 6.088, 23.27], [5.91, 0.834, 24.372], [4.766, 9.585, 24.796], [7.205, 2.584, 24.741], [1.99, 7.943, 20.636], [6.81, 0.76, 20.705], [10.018, 6.082, 24.794], [1.907, 4.335, 22.786], [0.607, 2.623, 20.839], [8.574, 2.582, 23.271], [8.574, 6.083, 23.269], [4.764, 2.588, 24.798], [2.95, 9.72, 21.156], [0.503, 8.227, 19.033], [0.909, 0.713, 16.024], [9.685, 4.33, 22.986], [5.503, 5.503, 17.372], [3.324, 2.587, 23.269], [7.157, 0.834, 22.785], [8.379, 2.571, 21.186], [5.909, 4.336, 24.373], [7.074, 4.29, 17.336], [7.154, 4.336, 22.787], [5.684, 3.026, 17.904], [1.907, 0.837, 22.785], [9.685, 7.834, 22.982], [7.037, 7.607, 20.596], [5.826, 2.619, 20.72], [8.043, 3.834, 19.07], [1.848, 0.933, 20.607], [4.664, 5.31, 14.733], [4.436, 7.837, 22.983], [10.017, 9.582, 24.796], [9.609, 2.52, 19.473], [8.258, 6.008, 21.146], [1.751, 4.402, 20.592], [3.108, 6.147, 21.059], [3.86, 9.734, 17.372], [9.312, 9.679, 17.601], [8.345, 2.913, 12.992], [4.966, 6.648, 15.755], [8.348, 6.014, 17.798], [6.842, 6.349, 10.188], [6.015, 7.646, 18.685], [3.616, 6.91, 16.921], [5.086, 9.449, 18.541], [0.233, 0.683, 19.128], [6.785, 7.029, 15.846], [1.529, 7.835, 14.904], [3.616, 8.058, 19.338], [0.221, 6.761, 15.089], [9.76, 0.712, 16.581], [8.345, 0.685, 19.424], [5.721, 2.597, 13.833], [2.671, 9.793, 15.341], [1.246, 2.643, 13.205], [9.699, 9.624, 19.666], [6.513, 9.601, 17.406], [0.55, 5.967, 16.807], [9.467, 2.375, 17.319], [8.563, 8.023, 19.233], [5.283, 0.676, 19.222], [7.03, 3.709, 13.729], [1.012, 3.684, 16.583]]}, "structure_after_r2SCAN": {"cell_angstrom": [10.5, 10.5, 30.0], "elements": "Si Si O O O O Si Si O Si Si Si O O Si O O O O O Si Si Si O Si Si O O Si Si O Si O O O O O Si Si O O O O O O O O O O O Si O Si O O O Si O O O Si O O O O O O O O Si Si O O O O O O O O Hf Hf O Hf Hf O O Hf O O Hf Hf O O O Hf O O O O O O O Hf O O Hf Hf Hf Hf O O Hf Hf O O O Hf Hf O O O O O O Hf O O Hf Hf O O O O Hf O O Hf O O O Hf O Hf O O O O W O O O O W O O O O W W O O Na O W O O O O O W Na", "tags": "010100010111011111010101011000001110111100011011101101011010000110011010122222112222222112211212121211111112222112212221112122121212211111221111111111111111111111111111111", "positions_angstrom": [[0.085, 1.847, 6.274], [1.01, 8.034, 9.289], [5.733, 1.923, 8.936], [2.047, 4.994, 9.816], [9.48, 2.924, 5.642], [9.494, 8.159, 6.214], [8.336, 3.964, 6.269], [0.937, 10.053, 11.725], [6.788, 7.422, 5.984], [3.317, 4.523, 10.68], [6.828, 2.276, 10.076], [2.14, 1.454, 12.494], [6.843, 3.628, 5.695], [1.148, 5.18, 14.254], [5.45, 8.92, 10.603], [10.081, 7.304, 13.326], [5.627, 8.168, 12.027], [9.976, 9.776, 12.338], [8.656, 5.58, 6.165], [7.773, 8.742, 13.36], [0.212, 9.227, 6.565], [0.466, 5.144, 10.156], [4.4, 2.756, 8.541], [4.658, 5.397, 10.675], [8.275, 7.118, 6.646], [7.783, 7.682, 9.81], [1.272, 8.868, 10.672], [4.267, 8.167, 5.202], [3.259, 9.254, 5.953], [3.869, 7.798, 8.321], [1.657, 8.867, 5.841], [5.261, 3.991, 5.956], [3.75, 1.691, 12.447], [6.893, 9.061, 9.866], [9.765, 0.921, 15.032], [4.216, 2.88, 5.331], [4.601, 7.948, 9.699], [5.088, 0.839, 12.082], [6.155, 8.891, 13.368], [3.709, 3.127, 9.946], [1.594, 2.156, 5.725], [10.28, 0.24, 6.078], [2.362, 7.375, 8.749], [1.944, 10.385, 13.031], [1.261, 1.068, 11.131], [8.092, 7.309, 8.266], [8.34, 1.808, 9.645], [2.869, 4.494, 12.235], [6.808, 3.872, 10.252], [3.715, 9.208, 7.523], [6.234, 5.193, 10.951], [8.858, 7.892, 11.01], [5.203, 6.975, 5.881], [5.341, 8.217, 14.611], [8.313, 3.641, 7.85], [5.589, 10.423, 13.341], [9.145, 8.395, 12.531], [0.012, 2.103, 7.875], [0.121, 6.658, 9.584], [4.516, 6.73, 7.321], [3.172, 1.799, 6.002], [5.078, 5.465, 5.256], [3.427, 1.845, 7.613], [0.35, 4.946, 11.783], [10.076, 3.939, 9.585], [3.462, 0.288, 5.445], [4.916, 3.97, 7.568], [4.682, 10.308, 10.876], [6.342, 1.651, 11.486], [9.313, 2.744, 8.743], [1.379, 4.329, 12.874], [0.502, 9.185, 8.183], [1.175, 4.65, 18.837], [5.481, 4.699, 22.816], [3.005, 2.943, 24.574], [5.814, 6.448, 24.628], [11.064, 2.941, 24.628], [3.005, 6.446, 24.574], [10.051, 8.175, 15.692], [5.226, 6.554, 19.009], [4.371, 9.945, 23.101], [8.254, 9.947, 24.572], [6.959, 8.194, 24.202], [1.707, 4.691, 24.203], [5.481, 1.196, 22.817], [2.954, 8.196, 22.615], [1.706, 8.192, 24.202], [1.7, 6.555, 20.342], [3.7, 1.752, 18.748], [1.71, 1.192, 24.204], [9.622, 9.944, 23.101], [1.48, 9.977, 20.818], [6.812, 6.17, 20.302], [10.734, 1.193, 22.816], [5.235, 2.909, 19.095], [8.204, 8.192, 22.615], [6.605, 5.121, 12.529], [3.005, 9.944, 24.574], [6.994, 9.718, 20.486], [8.255, 6.447, 24.575], [4.176, 4.741, 18.993], [9.485, 9.837, 20.975], [8.099, 4.607, 20.598], [8.249, 4.388, 15.234], [4.126, 2.945, 20.986], [10.976, 6.574, 18.603], [8.616, 8.326, 17.075], [4.37, 6.448, 23.101], [6.956, 1.194, 24.203], [5.813, 9.944, 24.628], [8.252, 2.944, 24.573], [2.918, 8.332, 20.489], [7.777, 1.137, 20.546], [11.064, 6.442, 24.626], [2.954, 4.695, 22.618], [1.592, 2.97, 20.657], [9.62, 2.942, 23.102], [9.621, 6.443, 23.1], [5.811, 2.948, 24.629], [3.977, 10.088, 21.008], [1.408, 8.543, 18.885], [1.916, 0.864, 15.847], [10.731, 4.69, 22.817], [6.357, 5.78, 17.438], [4.371, 2.947, 23.101], [8.204, 1.194, 22.616], [9.397, 2.951, 21.021], [6.956, 4.696, 24.204], [7.929, 4.604, 17.167], [8.201, 4.696, 22.618], [6.598, 3.279, 17.696], [2.954, 1.197, 22.616], [10.732, 8.194, 22.814], [7.998, 7.952, 20.461], [6.82, 3.01, 20.516], [8.974, 4.11, 18.852], [2.837, 1.274, 20.454], [5.406, 5.342, 14.906], [5.482, 8.196, 22.814], [11.064, 9.942, 24.628], [10.59, 2.864, 19.273], [9.334, 6.356, 20.913], [2.692, 4.744, 20.444], [4.116, 6.506, 20.901], [4.798, 10.019, 17.195], [10.254, 10.016, 17.457], [8.509, 3.039, 12.779], [5.638, 6.772, 15.833], [9.132, 6.364, 17.682], [6.936, 6.421, 10.26], [6.872, 7.998, 18.603], [4.312, 7.028, 17.017], [5.961, 9.794, 18.433], [1.188, 1.018, 18.984], [7.401, 7.354, 15.82], [2.088, 7.934, 14.531], [4.531, 8.442, 19.228], [0.71, 7.003, 14.891], [10.773, 0.991, 16.402], [9.279, 1.047, 19.251], [6.145, 2.635, 14.106], [3.475, 9.827, 15.155], [1.392, 2.716, 13.214], [10.669, 9.972, 19.489], [7.417, 9.978, 17.343], [1.137, 6.397, 16.653], [10.566, 2.678, 17.134], [9.472, 8.375, 19.058], [6.162, 0.997, 19.159], [7.318, 3.824, 13.713], [1.838, 4.163, 16.447]]}, "run_times": ["melt and quench of 2 cells with the learned potential PET-MAD, 64 runs (171 atoms): 2,325 to 6,696 s each on 4 vCPUs (AMD EPYC, Intel Xeon).", "r²SCAN relaxation, 127 runs (171 atoms): 141 to 1,203 s each on 16 vCPUs (AMD EPYC, Intel Xeon).", "HSE06 single point, 4 runs (171 atoms): 728 to 1,085 s each on 16 vCPUs (AMD EPYC, Intel Xeon)."]}